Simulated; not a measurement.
{"formula": "RbHg2TiBr8", "space_group": "P-1", "property": "magnetic ground state among collinear orders", "method": {"name": "r²SCAN+U+rVV10 (U = 1.4 eV on Ti)", "program": "dft", "known_error": "On oxides and halides with a U in our tests, it told rightly whether a magnet has a net moment or is an antiferromagnet in 158 of 184, missed measured ordered moments by 0.3 μB on average, and gave an order to 10 of 11 that really have none. Its competing phases and elements may have used any of our builds. Put on one zero, their energies agreed within 0.13 meV per atom in nine of ten, but about one magnetic run in fifty ended in another state."}, "notes": ["The moments are spins alone, and a site's is that within a sphere whose radius is about 0.4 of its atom's shortest bond.", "The values with spin–orbit coupling rest on a further run, with no atom moved and the spins started along c. All the others leave it out.", "In our tests on five chlorides and bromides, the gap in r²SCAN with a U was up to 1.5 eV too narrow.", "A U can give moments to a compound with one d electron that really has none, as it does the metal SrVO₃, and VO₂, whose ions really pair."], "caution": "Some of these results are doubtful; see the notes after them.", "values": {"magnetic_order": "antiferromagnetic", "kind_of_order_is_decided_in_this_method": true, "net_moment_μB_per_formula_unit": 0.0, "site_moments_μB": {"Ti": [0.86, -0.86]}, "with_spin_orbit": {"sizes_of_spin_moments_μB": {"Ti": 0.86}}, "without_it_on_the_same_k_points": {"sizes_of_spin_moments_μB": {"Ti": 0.86}}, "list_of_orders": [{"order": "the ground state's order (spins opposed in all of the Ti–Ti pairs at 6.67 Å, none at 7.02 Å and all at 8.92 Å)", "energy_meV_per_magnetic_atom": -1.8}, {"order": "spins opposed in all of the Ti–Ti pairs at 6.67 Å, none at 7.02 Å and none at 8.92 Å", "energy_meV_per_magnetic_atom": -1.8}, {"order": "spins opposed in all of the Ti–Ti pairs at 6.67 Å, all at 7.02 Å and all at 8.92 Å", "energy_meV_per_magnetic_atom": -1.8}, {"order": "spins opposed in all of the Ti–Ti pairs at 6.67 Å, all at 7.02 Å and none at 8.92 Å", "energy_meV_per_magnetic_atom": -1.7}, {"order": "parallel spins", "energy_meV_per_magnetic_atom": 0}]}, "structure": {"cell": {"a": 6.666, "b": 7.024, "c": 8.918, "alpha": 70.37, "beta": 81.19, "gamma": 83.09}, "sites": [["Rb", "1a", 0, 0, 0], ["Hg", "2i", 0.5103, 0.5214, 0.2188], ["Ti", "1g", 0, 0.5, 0.5], ["Br", "2i", 0.0687, 0.5196, 0.7794], ["Br", "2i", 0.1653, 0.8258, 0.3614], ["Br", "2i", 0.3498, 0.2807, 0.4834], ["Br", "2i", 0.4982, 0.7863, 0.9407]], "relaxed_in": "r²SCAN+U+rVV10 (U = 1.4 eV on Ti)", "starting_structure": "a calculated one from the Alexandria database"}, "ground_state": {"method": "r²SCAN+U+rVV10", "program": "dft", "energy_above_hull_meV_per_atom": 49}, "notes_on_the_results": {"notes": ["By their coarse meshes of k-points, the list's energies can be several meV off.", "The crystal's relaxation moved far from the starting structure.", "Spins are opposed in all of the Ti–Ti pairs at 6.67 Å and in none at 7.02 Å. The spins form alternating (101) layers, 5.5 Å apart. With its spins parallel, the net moment is 1.00 μB per formula unit, which counts the spin outside the spheres too.", "This is the lowest state found from 13 collinear starts. The list's distances and energies, per Ti, are from rougher runs with fewer k-points, on the structure relaxed from parallel spins. With the full k-points, and relaxed only where that promised a gain, this state lies 1.8 meV per Ti below parallel spins. Relaxing this order promised next to no gain, so its structure is the one to which the parallel start relaxed. The list leaves out further states, from 0.0 up.", "The electrons with a U may settle in several states, and this is the lowest that a search found in this cell."]}}